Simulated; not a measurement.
{"formula": "BiPaS3", "space_group": "P2_1/m", "property": "refractive index and optical absorption", "method": {"name": "r²SCAN+rVV10 by independent particles, moved to HSE06's gap, without excitons, local fields, phonons or spin–orbit coupling", "program": "dft"}, "notes": ["Coordinates of k are in the reciprocal axes of the conventional cell.", "The remaining notes are on the crystal's structure and ground state.", "Few compounds of Pa have been made, so a missing competing phase is likelier than usual.", "Without spin–orbit coupling, the gap in r²SCAN+rVV10 of a compound of Pb, Bi or Po can be far wider than the real one, as it is in PbTe and Bi₂Te₃."], "caution": "Some of these results are doubtful; see the notes after them.", "values": {"refractive_index_at_589_nm": null, "onset_of_direct_absorption_at_1_per_μm_eV": null}, "structure": {"cell": {"a": 7.406, "b": 3.953, "c": 8.869, "beta": 108.54}, "sites": [["Bi", "2e", 0.1591, 0.25, 0.0684], ["Pa", "2e", 0.7153, 0.25, 0.4004], ["S", "2e", 0.0935, 0.25, 0.3946], ["S", "2e", 0.2838, 0.25, 0.8205], ["S", "2e", 0.5588, 0.25, 0.6457]], "relaxed_in": "r²SCAN+rVV10", "starting_structure": "a calculated one from the Alexandria database"}, "ground_state": {"method": "r²SCAN+rVV10", "program": "dft", "energy_above_hull_meV_per_atom": 44, "magnetic_order": "none"}, "notes_on_the_results": {"notes": ["The unshifted direct gap is under 0.15 eV. The dipoles grow as one over that gap, and a shift doesn't shrink them, so the absorption near the edge can be far too high. So none of the figures in these notes is given as a value.", "Optical spectrum by independent particles, in the DFT code with r²SCAN+rVV10, without excitons, local fields, phonons or spin–orbit coupling. Every transition is moved up by 0.39 eV, which makes the least direct gap 0.51 eV, as in HSE06. The band gap in HSE06 is 0.43 eV, and without phonons nothing is absorbed between the two.", "The transition across r²SCAN+rVV10's least direct gap, at the zone-boundary point k = (0, 0, 0.5), is allowed: its Kane energy 2|p|²/m is 1.38 eV, as a mean over polarisations. That is summed over the 2 transitions within about 0.03 eV of the lowest.", "Averaged over polarisations, absorption reaches 1 per μm (10⁴ cm⁻¹) at 0.51 eV, which is 0.08 eV above the band gap of 0.43 eV, and 10 per μm at 1.15 eV. At 589 nm (2.10 eV) it is 38 per μm.", "Some polarisation reaches 1 per μm at 0.51 eV, and at 0.78 eV all of them do, a spread of 0.27 eV. The first polarisation lies at 30° from c and the last at 47° from a, 89° apart.", "Up to 8 eV, the mean ε₂, smoothed by 0.1 eV, has peaks of 14 at 1.8 eV, 13 at 2.6 eV and 13 at 3.5 eV.", "With the ions held, the mean permittivity is 18.41 in the static limit, for a long-wave index of 4.29 and a birefringence of 1.105. At 589 nm the mean refractive index is 3.58 (3.08 at 52° from a, 3.71 along b and 3.90 at 34° from c), with a birefringence of 0.819. That photon's energy lies above the direct gap, so the index there is the real part of a complex one, and can change fast with the wavelength. The mean index doesn't rise from 656 nm to 486, where it is 3.90 and 3.62, so it has no Abbe number.", "Sunlight (AM1.5G) offers 66.8 mA/cm² above the band gap of 0.43 eV, of which a film 500 nm thick on a mirror, with no reflection at its front, absorbs 66.3 by direct transitions. With only the radiative loss of a perfect absorber with that gap, the film's efficiency would be 10.9%.", "The shift exceeds the gap that it corrects, so the strength of the absorption near the edge is uncertain. With Bi and Pa, spin–orbit coupling could lower the edge by anything from almost nothing to about 1.2 eV, and no value from this spectrum is corrected for that. If p, d or f levels of Bi and Pa form a band edge, spin–orbit coupling mixes them, which can shrink the spread between polarisations. r²SCAN+rVV10 misplaces the f levels of Pa, so the transitions from or to them are unreliable.", "The remaining notes are on the crystal's structure and ground state.", "Spin–orbit coupling takes the ground state's density of states at the Fermi level from 0.00 to 0.95 per eV per atom."], "on_the_method": {"known_error": "Our tests don't cover a spectrum that fails its checks."}}, "run_times": {"this_property": ["HSE06 single point with band energies, 2 runs (10 atoms, 70 k-points): 1.9 min (bands at 7 k-points) and 3.7 min (bands at 10 k-points) on 16 vCPUs.", "HSE06 single point (10 atoms, 70 k-points): 45 s on 16 vCPUs (AMD EPYC).", "r²SCAN+rVV10 single point with independent-particle optics (10 atoms, 240 k-points, 120-point k-mesh for the optics, 116 bands, k·p interpolation between the k-points): 33 s on 16 vCPUs (Intel Xeon).", "r²SCAN+rVV10 single point with independent-particle optics (10 atoms, 240 k-points, 1 k-point for the optics, 38 empty bands): 16 s on 16 vCPUs (Intel Xeon).", "Together these used 1.9 vCPU-hours."]}}